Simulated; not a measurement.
{"formula": "Cu2CdSiTe4", "space_group": "I-42m", "property": "point defect", "of": {"defect": "Cd vacancy"}, "method": {"name": "r²SCAN+rVV10 supercell at one k-point, searched from several starting structures in PBEsol, corrected for its size, and set against HSE06's band edges", "program": "VASP 6.6.1, with our DFT code for the band edges and the permittivity, and pydefect 0.10.1 for the correction", "known_error": "This sort of defect wasn't checked systematically, but donors' levels deeper than 0.1 eV were 0.4 eV from measured ones on average, and anion vacancies' 0.6 eV; formation energies were 0.5 eV off for Schottky and Frenkel pairs, nearly all in halides, and a like calculation of neutral oxygen vacancies was 0.8 eV off."}, "notes": ["Charges from +2 to −2 were calculated, in a supercell of 48 atoms whose images lie 11.3 Å apart. There, at one mean-value k-point, away from Γ, VASP relaxed ten defect structures with PBEsol, and then, with r²SCAN+rVV10, the best at each charge that the defect held. A relaxation stops, often at its first step in the second functional, once it is predicted to gain under 4 meV more in the first or 8 meV in the second, and that gain is counted. One that runs out of steps may have up to 50 meV left. The size correction (after Kumagai and Oba) uses a static permittivity of 12.4 to 12.6 by axis.", "At a charge of 0 or above, the vacancy's holes can bond the anions around it in many ways. So further starting structures brought those anions together, or moved one towards the empty site. The most promising new structures, if any, were also relaxed in r²SCAN+rVV10, and count where it finds them clearly lower. A still lower one isn't ruled out.", "The remaining notes are on the crystal's structure and ground state.", "r²SCAN+rVV10 puts Cu's and Ag's filled d levels too high, so such a compound's gap is typically 0.6 to 1.1 eV too narrow, and can close.", "With spin–orbit coupling a gap in r²SCAN+rVV10 is usually too narrow, so it needn't be nearer the real one than the gap without."], "caution": "Some of these results are doubtful; see the notes after them.", "structure": {"cell": {"a": 6.116, "c": 11.785}, "sites": [["Cu", "4d", 0, 0.5, 0.25], ["Cd", "2a", 0, 0, 0], ["Si", "2b", 0, 0, 0.5], ["Te", "8i", 0.2299, 0.2299, 0.3652]], "relaxed_in": "r²SCAN+rVV10", "starting_structure": "a calculated one from the Materials Project"}, "values": {"host_band_gap_eV": 1.29, "stable_charges": [0, -1, -2], "further_charges_may_be_stable": true, "transition_levels": [{"charges": "0/-1", "above_valence_band_eV": 0.04, "below_conduction_band_eV": 1.25, "kind": "shallow acceptor"}, {"charges": "-1/-2", "above_valence_band_eV": 0.16, "below_conduction_band_eV": 1.13, "kind": "shallow acceptor"}], "formation_energy_with_fermi_level_at_valence_band_top_eV": {"0": 1.47, "-1": 1.51, "-2": 1.67}, "formation_energy_with_fermi_level_in_mid_gap_eV": 0.37, "growth_for_these_energies": {"favours_the_defect": "most", "chemical_potentials_from_elements_at_0_K_eV": {"Cd": -0.89}, "in_equilibrium_with": ["the phases into which the crystal would decompose, in its place", "solid CdTe from the Materials Project", "solid Cu₄Si from our own calculations", "solid Si₂Te₃ from our own calculations", "solid Cu₃SiTe₄ from Alexandria"]}}, "ground_state": {"method": "r²SCAN+rVV10", "program": "our DFT code", "energy_above_hull_meV_per_atom": 8, "magnetic_order": "none"}, "notes_on_the_results": {"notes": ["Aligned by the mean electrostatic potential, HSE06's valence-band top lies 0.43 eV below r²SCAN+rVV10's, and its conduction-band bottom 0.12 eV above r²SCAN+rVV10's, whose gap is 0.75 eV with the supercell's settings. These values leave out spin–orbit coupling, which narrows the ground state's gap by 0.17 eV. Unless it is said below, a deep level stays put while those edges move, so its depth changes by that edge's shift.", "The level (0/−1) is shallow: no deeper state of its hole was found by a search that began in PBEsol, and a hydrogen-like model with a calculated band mass of 0.46 free-electron masses binds it by roughly 0.04 eV. The level (−1/−2) is shallow: no deeper state of its hole was found by a search that began in PBEsol, and a hydrogen-like model with a calculated band mass of 0.46 free-electron masses binds it by roughly 0.16 eV.", "At a charge of −2, its 4 nearest Te (at first 2.83 Å away) move about 0.25 Å inwards.", "These energies put the crystal 8 meV per atom above its competing phases of other formulas, which is within the functional's error, so it is taken as level with them, which narrows the chemical potentials' range or fixes them.", "With the Fermi level at the conduction-band bottom, Cu on Cd's site and a distant vacancy of Cu together cost 0.6 eV less, so there this vacancy may turn into such a pair.", "With the Fermi level less than 0.46 eV below the conduction-band bottom its energy is below zero, so it would form until it had pushed the Fermi level back."]}, "run_times": {"this_property": ["Our DFT code, r²SCAN single point, 2 runs (8 atoms): 11 s (75 k-points) and 17 s (200 k-points) on 4 vCPUs (Intel Xeon).", "Our DFT code, r²SCAN single point with band energies, 3 runs (8 atoms, 5×5×5 k-mesh): from 7 s (bands at 4 k-points) to 17 s (bands at 70 k-points) on 4 vCPUs (AMD EPYC), summing to 32 s.", "Our DFT code, HSE06 single point with band energies (8 atoms, 75 k-points, bands at 3 k-points): 75 s on 16 vCPUs (Intel Xeon).", "Our DFT code, r²SCAN DFPT Γ-point phonons, permittivity and Born charges with their ground state (8 atoms, 200 k-points, further k-points of its own for the field's response): 4.3 min on 4 vCPUs (Intel Xeon 6975P-C).", "pydefect, finite-size charge corrections, 5 runs: 2 to 3 s each on 4 vCPUs (Intel Xeon), summing to 11 s.", "Its runs, timed or not, include those on the perfect crystal, and any on an element, but not those behind its hull of competing phases."]}}